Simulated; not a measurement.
{"material": "Nb4B3C2", "space_group": "Cmcm (63)", "method": "Plane-wave PAW DFT in our DFT code, on a perfect, fully ordered crystal, which may really be disordered, or stable only at another pressure or temperature. The main method, r²SCAN, relaxed it at 0 K within its space group, and searched its primitive cell for a lower electronic or magnetic state. Its Fermi surface is in r²SCAN, PBEsol, LAK (the meta-GGA of Lebeda, Aschebrock and Kümmel), HSE06 and r²SCAN with spin–orbit coupling, all from that structure and any moments, with no further search. Spin–orbit coupling is left out unless it's named. The interpolated bands were cut into sheets at a row of energies, for a thermal mean at 295 K, and Chambers's formula was summed over the electrons' semiclassical orbits on them, without magnetic breakdown. Except in any section on phonons, the scattering isn't calculated. Every state is assumed to have either the same mean free path λ or the same relaxation time, whose size then cancels from the weak-field Hall coefficient. In r²SCAN, PBEsol, LAK, HSE06 and r²SCAN with spin–orbit coupling the sheets are the program's coarser ones, since the run with the usual ones failed. The Hall tensors for assumed scattering in r²SCAN, PBEsol, LAK, HSE06 and r²SCAN with spin–orbit coupling, at 295 K, and any bands' parts of them, come instead from further runs, in which our own code summed the weak-field limit of Chambers's formula over the sheets' triangles, with no orbits. Those sheets were cut at the usual accuracy, though in PBEsol and r²SCAN with spin–orbit coupling without the program's optional refinement.", "definitions": "The Hall tensor R is that of E = (R B) × J, and is negative for electrons. Its mean is a third of its trace. The Hall density is 1/|eR|, from that mean, and counts the carriers only for a single round pocket. ρλ is the resistivity times an equal path, and its mean is that of the mean conductivity. The Hall mobility is the size of the mean R over the mean resistivity, so in an anisotropic metal it mixes directions. It's left out where the anisotropy is extreme, or puts it above the mobility for every choice of axes. The ballistic conductance is per area of the named plane. x lies along a, y in the plane of a and b, and z at right angles to both.", "tests": "Our tests, as shares of a Hall tensor's largest component (or of 0.5e-10 m³/C, if that is more), for assumed scattering: in the main method, finer meshes and sheets moved about 4,000 metals' tensors at 0 K by a median 0.3%, about one in 100 by over 10%, and the worst by 56%. Our own sum over the triangles stands in for the orbits where the usual sheets failed, where ρλ differs over tenfold between directions, or where the tensors at 0 and 295 K lie very far apart. In PBEsol, VASP with BoltzTraP2 repeated 131 cells of up to 8 atoms within a median 2.5% for equal paths and 5% for equal times, though a tenth were over about 20% off, and the worst 73%. The finer settings moved the mean transverse magnetoresistance at 100 T nm by a median 0.3% of itself and up to 20%, where it's over 0.001%. HSE06's k-mesh is twice as coarse as the others', and neither it nor the phonons' meshes were tested.", "lab_check": "Our Hall coefficients missed their lab check, which was fixed beforehand for equal paths. In 15 nonmagnetic compounds at room temperature, two of them silicides and none an aluminide, the main method's differed from the measured ones by a median 59%, with one sign wrong, and 5 of 14 elements' signs were wrong too. For equal times the compounds' differed by 57%, with no sign wrong. With the phonons' own scattering they differed by 39%, with no sign wrong, in the 14 that gave a value. Most of the measurements are of films or were read off figures, and three doubtful ones were left out. Other studies of three of our worst misses, which we looked for only afterwards, differ from those used by up to tenfold and lie nearer to ours, so these figures may overstate our errors up to twofold.", "doubts": ["Some of these results are doubtful; see the notes after them."], "with_the_phonons'_scattering": "Its phonons weren't calculated, so its stability is unchecked too.", "Hall_coefficient_at_295_K_for_assumed_scattering_1e-10_m3_C": {"r²SCAN": {"equal_mean_free_paths": {"field along a": -5.09, "field along b": -5.62, "field along c": -4.49, "mean": -5.07}, "equal_relaxation_times": {"field along a": -2.74, "field along b": -6.03, "field along c": -2.21, "mean": -3.66}}, "PBEsol": {"equal_mean_free_paths": {"field along a": -4.25, "field along b": -5.51, "field along c": -4.53, "mean": -4.76}, "equal_relaxation_times": {"field along a": -2.64, "field along b": -6.08, "field along c": -2.48, "mean": -3.73}}, "LAK": {"equal_mean_free_paths": {"field along a": -4.9, "field along b": -5.6, "field along c": -4.72, "mean": -5.07}, "equal_relaxation_times": {"field along a": -2.57, "field along b": -5.94, "field along c": -2.38, "mean": -3.63}}, "HSE06": {"equal_mean_free_paths": {"field along a": -5.45, "field along b": -5.59, "field along c": -4.35, "mean": -5.13}, "equal_relaxation_times": {"field along a": -2.81, "field along b": -6.15, "field along c": -2.33, "mean": -3.77}}, "r²SCAN with spin–orbit coupling": {"equal_mean_free_paths": {"field along a": -4.68, "field along b": -5.61, "field along c": -4.91, "mean": -5.07}, "equal_relaxation_times": {"field along a": -2.14, "field along b": -5.92, "field along c": -2.47, "mean": -3.51}}}, "its_mean_for_equal_paths": {"sign": "All 5 methods with a value have it negative, though they share that assumption.", "range_across_methods_1e-10_m3_C": 0.37, "as_percent_of_their_mean_size": 7.4}, "from_that_mean": {"r²SCAN": {"sign": "as of electrons", "Hall_density_1e22_per_cm3": 1.23, "Hall_density_per_atom": 0.131, "Hall_mobility_for_each_nm_of_path_cm2_V_s": 2.4}, "PBEsol": {"sign": "as of electrons", "Hall_density_1e22_per_cm3": 1.31, "Hall_density_per_atom": 0.139, "Hall_mobility_for_each_nm_of_path_cm2_V_s": 2.24}, "LAK": {"sign": "as of electrons", "Hall_density_1e22_per_cm3": 1.23, "Hall_density_per_atom": 0.131, "Hall_mobility_for_each_nm_of_path_cm2_V_s": 2.42}, "HSE06": {"sign": "as of electrons", "Hall_density_1e22_per_cm3": 1.22, "Hall_density_per_atom": 0.129, "Hall_mobility_for_each_nm_of_path_cm2_V_s": 2.39}, "r²SCAN with spin–orbit coupling": {"sign": "as of electrons", "Hall_density_1e22_per_cm3": 1.23, "Hall_density_per_atom": 0.131, "Hall_mobility_for_each_nm_of_path_cm2_V_s": 2.37}}, "by_band_in_r²SCAN_for_equal_paths": {"about": "The bands near the Fermi level, upwards in energy, but for those with next to no part. Two that a screw axis sticks together on a face of the zone count as one.", "bands": [{"percent_of_the_conductivity": 0.0, "part_of_the_mean_Hall_coefficient_1e-10_m3_C": 0.032}, {"percent_of_the_conductivity": 46.0, "part_of_the_mean_Hall_coefficient_1e-10_m3_C": -1.21}, {"percent_of_the_conductivity": 39.9, "part_of_the_mean_Hall_coefficient_1e-10_m3_C": 0.268}, {"percent_of_the_conductivity": 14.0, "part_of_the_mean_Hall_coefficient_1e-10_m3_C": -4.05}, {"percent_of_the_conductivity": 0.1, "part_of_the_mean_Hall_coefficient_1e-10_m3_C": -0.103}]}, "magnetoresistance": {"about": "The rise of the resistivity in a field, in % and to no finer than 0.001, for equal paths. It depends only on the field times the path. A mean is over fields and currents along x, y and z. These values have no lab check.", "transverse_mean": {"r²SCAN": {"100 T nm": 4.4, "1000 T nm": 88.0}, "PBEsol": {"100 T nm": 4.3, "1000 T nm": 86.0}, "LAK": {"100 T nm": 4.5, "1000 T nm": 90.0}, "HSE06": {"100 T nm": 4.4, "1000 T nm": 87.0}, "r²SCAN with spin–orbit coupling": {"100 T nm": 3.9, "1000 T nm": 86.0}}, "longitudinal_mean": {"r²SCAN": {"100 T nm": 2.2, "1000 T nm": 22.0}, "PBEsol": {"100 T nm": 2.2, "1000 T nm": 22.0}, "LAK": {"100 T nm": 2.2, "1000 T nm": 22.0}, "HSE06": {"100 T nm": 2.2, "1000 T nm": 22.0}, "r²SCAN with spin–orbit coupling": {"100 T nm": 1.8, "1000 T nm": 21.0}}, "in_r²SCAN_at_100_T_nm": {"field along x": {"current along x": 1.3, "current along y": 8.3, "current along z": 1.8}, "field along y": {"current along x": 4.4, "current along y": 4.7, "current along z": 3.3}, "field along z": {"current along x": 1.7, "current along y": 7.2, "current along z": 0.67}}}, "Fermi_surface": {"r²SCAN": {"rho_lambda_1e-16_ohm_m2": {"along a": 16.3, "along b": 60.8, "along c": 15.6, "mean": 21.1}, "mean_speed_1e5_m_s": 5.81, "ballistic_conductance_1e15_S_m2": {"(001)": 0.431, "(100)": 0.424, "(010)": 0.167, "(110)": 0.423, "(101)": 0.414, "(011)": 0.43, "(111)": 0.414}}, "PBEsol": {"rho_lambda_1e-16_ohm_m2": {"along a": 16.5, "along b": 61.2, "along c": 15.6, "mean": 21.2}, "mean_speed_1e5_m_s": 5.57, "ballistic_conductance_1e15_S_m2": {"(001)": 0.429, "(100)": 0.421, "(010)": 0.167, "(110)": 0.419, "(101)": 0.413, "(011)": 0.428, "(111)": 0.412}}, "LAK": {"rho_lambda_1e-16_ohm_m2": {"along a": 16.2, "along b": 58.9, "along c": 15.5, "mean": 20.9}, "mean_speed_1e5_m_s": 5.86, "ballistic_conductance_1e15_S_m2": {"(001)": 0.435, "(100)": 0.427, "(010)": 0.171, "(110)": 0.426, "(101)": 0.417, "(011)": 0.433, "(111)": 0.416}}, "HSE06": {"rho_lambda_1e-16_ohm_m2": {"along a": 16.4, "along b": 63.8, "along c": 15.8, "mean": 21.5}, "mean_speed_1e5_m_s": 6.72, "ballistic_conductance_1e15_S_m2": {"(001)": 0.424, "(100)": 0.42, "(010)": 0.161, "(110)": 0.418, "(101)": 0.408, "(011)": 0.423, "(111)": 0.408}}, "r²SCAN with spin–orbit coupling": {"rho_lambda_1e-16_ohm_m2": {"along a": 16.5, "along b": 63.5, "along c": 15.7, "mean": 21.4}, "mean_speed_1e5_m_s": 5.76, "ballistic_conductance_1e15_S_m2": {"(001)": 0.427, "(100)": 0.419, "(010)": 0.162, "(110)": 0.418, "(101)": 0.41, "(011)": 0.426, "(111)": 0.409}}}, "at_0_K": {"Hall_coefficient_1e-10_m3_C": {"r²SCAN": {"equal_mean_free_paths": {"field along a": -7.43, "field along b": -5.08, "field along c": -5.89, "mean": -6.13}, "equal_relaxation_times": {"field along a": -3.18, "field along b": -5.81, "field along c": -2.39, "mean": -3.8}}}, "largest_change_of_a_component_with_finer_meshes_and_sheets_in_r²SCAN": {"equal_mean_free_paths": {"1e-10_m3_C": 0.17, "percent_of_the_largest_component": 2.3}, "equal_relaxation_times": {"1e-10_m3_C": 0.036, "percent_of_the_largest_component": 0.6}}}, "copper_calculated_likewise": {"Hall_coefficient_at_295_K_1e-10_m3_C": {"with_the_phonons'_scattering": {"r²SCAN": -0.399, "PBEsol": -0.389, "RPBE": -0.477}, "equal_mean_free_paths": {"r²SCAN": -0.357, "PBEsol": -0.358, "LAK": -0.35, "HSE06": -0.375}, "equal_relaxation_times": {"r²SCAN": -0.452, "PBEsol": -0.453, "LAK": -0.444, "HSE06": -0.472}}, "transverse_magnetoresistance_at_100_T_nm_percent": {"r²SCAN": 0.027, "PBEsol": 0.027, "LAK": 0.027, "HSE06": 0.028}}, "structure_in_r²SCAN": {"conventional_cell": {"lengths_A": [3.241, 37.6187, 3.1413], "angles_deg": [90.0, 90.0, 90.0]}, "primitive_vectors_A": [[1.6205, -18.8094, 0.0], [1.6205, 18.8094, 0.0], [0.0, 0.0, 3.1413]], "fractional_sites": [["Nb", 0.9642, 0.0358, 0.25], ["Nb", 0.0358, 0.9642, 0.75], ["Nb", 0.3381, 0.6619, 0.25], ["Nb", 0.6619, 0.3381, 0.75], ["Nb", 0.2194, 0.7806, 0.25], ["Nb", 0.7806, 0.2194, 0.75], ["Nb", 0.1054, 0.8946, 0.25], ["Nb", 0.8946, 0.1054, 0.75], ["B", 0.5602, 0.4398, 0.25], ["B", 0.4398, 0.5602, 0.75], ["B", 0.5118, 0.4882, 0.25], ["B", 0.4882, 0.5118, 0.75], ["B", 0.4144, 0.5856, 0.25], ["B", 0.5856, 0.4144, 0.75], ["C", 0.2799, 0.7201, 0.25], ["C", 0.7201, 0.2799, 0.75], ["C", 0.1619, 0.8381, 0.25], ["C", 0.8381, 0.1619, 0.75]]}, "notes_on_the_results": {"doubts": ["In HSE06 the program warned of a possible lower state, with a gap or unpaired spins, though true metals can get that warning too. None was searched for.", "In r²SCAN its ρλ differs 3.9-fold between directions, so a polycrystal's Hall coefficient can lie far from this mean."]}, "run_times": ["r²SCAN relaxation of the crystal, with a search for lower electronic states, in our DFT code (18 atoms): 1,071 s on 32 vCPUs (Intel Xeon).", "r²SCAN Fermi sheets at 295 K, with their orbits in a magnetic field, in our DFT code, in which at least one calculation stopped for want of memory: 600 s on 16 vCPUs (Intel Xeon).", "r²SCAN Fermi sheets at 295 K, with their orbits in a magnetic field, in our DFT code (18 atoms): 321 s on 16 vCPUs (Intel Xeon).", "r²SCAN Fermi sheets at 0 K, with their orbits in a magnetic field, in our DFT code, 2 runs (18 atoms): 102 to 481 s each on 16 vCPUs (AMD EPYC, Intel Xeon).", "PBEsol Fermi sheets at 295 K, with their orbits in a magnetic field, in our DFT code, in which at least one calculation stopped for want of memory: 296 s on 16 vCPUs (Intel Xeon).", "PBEsol Fermi sheets at 295 K, with their orbits in a magnetic field, in our DFT code (18 atoms): 457 s on 16 vCPUs (Intel Xeon).", "LAK Fermi sheets at 295 K, with their orbits in a magnetic field, in our DFT code, in which at least one calculation stopped for want of memory: 668 s on 16 vCPUs (Intel Xeon).", "LAK Fermi sheets at 295 K, with their orbits in a magnetic field, in our DFT code (18 atoms): 500 s on 16 vCPUs (AMD EPYC 9755).", "HSE06 Fermi sheets at 295 K, with their orbits in a magnetic field, in our DFT code, in which at least one calculation stopped for want of memory: 1,264 s on 16 vCPUs (AMD EPYC).", "HSE06 Fermi sheets at 295 K, with their orbits in a magnetic field, in our DFT code (18 atoms): 865 s on 16 vCPUs (Intel Xeon).", "r²SCAN with spin–orbit coupling Fermi sheets at 295 K, with their orbits in a magnetic field, in our DFT code, in which at least one calculation stopped for want of memory, 2 runs: 371 to 926 s each on 16 vCPUs (Intel Xeon).", "r²SCAN with spin–orbit coupling Fermi sheets at 295 K, with their orbits in a magnetic field, in our DFT code (18 atoms): 187 s on 32 vCPUs (AMD EPYC).", "r²SCAN Fermi sheets at 295 K, for the sum over their triangles, in our DFT code (18 atoms): 1,163 s on 16 vCPUs (AMD EPYC).", "PBEsol Fermi sheets at 295 K, for the sum over their triangles, in our DFT code (18 atoms): 122 s on 16 vCPUs (AMD EPYC).", "LAK Fermi sheets at 295 K, for the sum over their triangles, in our DFT code, 2 runs (18 atoms): 269 to 3,289 s each on 16 vCPUs (AMD EPYC, Intel Xeon).", "HSE06 Fermi sheets at 295 K, for the sum over their triangles, in our DFT code (18 atoms): 808 s on 16 vCPUs (AMD EPYC).", "Fermi sheets in our DFT code, for the sum over their triangles, with no result as it passed its time limit: 10,804 s on 16 vCPUs (Intel Xeon).", "HSE06 Fermi sheets at 295 K, for the sum over their triangles, in our DFT code (18 atoms): 5,699 s on 32 vCPUs (Intel Xeon).", "r²SCAN with spin–orbit coupling Fermi sheets at 295 K, for the sum over their triangles, in our DFT code, in which at least one calculation stopped for want of memory: 443 s on 16 vCPUs (Intel Xeon).", "r²SCAN with spin–orbit coupling Fermi sheets at 295 K, for the sum over their triangles, in our DFT code (18 atoms): 529 s on 32 vCPUs (Intel Xeon)."]}